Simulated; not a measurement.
{"formula": "La3Rh4In2", "space_group": "C2/m", "property": "Bader charges", "method": {"name": "r²SCAN, with Bader's analysis of the density", "program": "our DFT code", "known_error": "In our tests on over 100 crystals, our DFT code's and VASP's mean charges of an element differed by 0.01 e in the median, and by about 0.3 e at most, in perchlorates, where our DFT code's match a calculation with all the electrons."}, "notes": ["Sites are numbered by element in the order of the structure's list, and are given only where an element's atoms differ by 0.05 e or more.", "A Bader charge is not an oxidation state: in a salt it's usually smaller, and in an alloy it also counts how the atoms share the space.", "Our own script averages the atoms' charges, and gives any maximum of the density on a bond between two like atoms of a non-metal or metalloid to those atoms.", "Electrons between the atoms, as in an electride, count as an atom's unless the density has a maximum there."], "structure": {"cell": {"a": 10.322, "b": 4.512, "c": 8.826, "beta": 94.78}, "sites": [["La", "2a", 0, 0, 0], ["La", "4i", 0.3731, 0, 0.6178], ["Rh", "4i", 0.0884, 0, 0.6297], ["Rh", "4i", 0.2824, 0, 0.9082], ["In", "4i", 0.3222, 0, 0.2158]], "relaxed_in": "r²SCAN", "starting_structure": "a calculated one from the Open Quantum Materials Database"}, "values": {"mean_charges_e": {"La": 1.4, "Rh": -1.08, "In": 0.07}, "charges_of_unlike_sites_e": {"La1": 1.52, "La2": 1.34, "Rh1": -1.18, "Rh2": -0.99}, "mean_basin_volumes_Å3": {"La": 22.5, "Rh": 23.5, "In": 21.7}}, "ground_state": {"method": "r²SCAN", "program": "our DFT code", "energy_above_hull_meV_per_atom": 61, "magnetic_order": "none"}, "run_times": {"this_property": ["Our DFT code, r²SCAN single point with Bader charges (9 atoms, 450 k-points): 27 s on 16 vCPUs (Intel Xeon)."]}}